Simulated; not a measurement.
{"formula": "Gd3Ga5O12", "space_group": "Ia-3d", "property": "the elastic constants, and the bulk, shear and Young's moduli, in HSE06+D3", "method": {"name": "small strains in HSE06, starting from the crystal as relaxed in HSE06+D3", "program": "dft", "run_in": "HSE06+D3", "as_run": ["The DFT code strained the relaxed crystal in HSE06+D3. Its stresses aren't corrected for its coarse k-mesh, since we make no such correction for a magnetic insulator."], "in_general": "The crystal is relaxed in HSE06, with D3 dispersion if its ground state is in HSE06+D3 or has layers, chains or molecules, and strained slightly along each independent direction, in its magnetic order. Each cell's atoms are relaxed on a coarse k-mesh, and r²SCAN's change of stress on a fine one corrects for that, except in magnetic, correlated or nearly gapless insulators. The moduli are Hill's means at 0 K. The DFT code relaxes the crystal and each strained cell's atoms, and gives the stresses. Our own scripts combine them and fit the constants."}, "notes": ["The DFT code strained the relaxed crystal in HSE06+D3. Its stresses aren't corrected for its coarse k-mesh, since we make no such correction for a magnetic insulator."], "structure": {"cell": {"a": 12.285}, "sites": [["Gd", "24c", 0.125, 0, 0.25], ["Ga", "16a", 0, 0, 0], ["Ga", "24d", 0.375, 0, 0.25], ["O", "96h", 0.0288, 0.0546, 0.6492]], "relaxed_in": "HSE06+D3", "starting_structure": "a measured one from the Crystallography Open Database"}, "values": {"bulk_modulus_in_HSE06+D3_in_GPa": 181, "shear_modulus_in_HSE06+D3_in_GPa": 91, "Young's_modulus_in_HSE06+D3_in_GPa": 233}, "notes_on_the_results": {"notes": ["Elastic constants in GPa (atoms relaxed under strains of about 1%, averaged over magnetic domains): C₁₁ = 298, C₁₂ = 123, C₄₄ = 92.4.", "A polycrystal, by Hill's mean: bulk modulus 181 GPa, shear modulus 90.5 GPa, Young's modulus 233 GPa, Poisson's ratio 0.29."]}, "run_times": {"this_calculation": ["HSE06+D3 relaxation in a fixed cell for the elastic constants, 5 runs (80 atoms, 2 k-points, spin-polarised): from 17 min (4 steps) to 28 min (7 steps) on 32 vCPUs, summing to 1.7 h."]}}